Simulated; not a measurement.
{"pair": "C–Sr", "atomic_numbers": [6, 38], "series": ["Short-range repulsion between C and another atom", "Short-range repulsion between Sr and another atom"], "about": "The energy of two neutral atoms as they're pushed together, over that of the separate atoms in the same method. It sets how an ion scatters and slows in plasma etching, sputtering and implantation. Each value is that of the lowest electronic state found with the nuclei at rest. A real collision can be too fast to stay in that state, and can eject electrons, and in a solid the neighbours change the last few eV.", "method": "All-electron calculations in PySCF, spin-unrestricted, with scalar relativity (spin-free X2C), Gaussian nuclei, density fitting and no spin–orbit coupling. The basis is Dyall's uncontracted all-electron triple-zeta one, to which we added even-tempered diffuse functions, and d and f functions in its gaps. It has no counterpoise correction. Of the functionals, r²SCAN is the main one, and only ωB97M-V has a term for dispersion.", "search": "At each distance r²SCAN searched the spins and the numbers of filled σ, π, δ and φ orbitals, in the like double-zeta basis, with real orbitals and the symmetry C2v. It moved one electron at a time, tried the neighbouring distances' configurations and orbitals, and tried opposite spins on the two atoms. The other methods ranked up to twelve of its configurations within 2 eV of its lowest, in that basis. Its own lowest few and each of theirs were then run in the triple-zeta basis, where each method gives its lowest. They all start from r²SCAN's orbitals, so they can miss a state that it puts higher or lacks, as where Hartree–Fock would part the two spins further, or slide into another of the same symmetry. No solution's stability was tested, so one may be a saddle point, and too high. For each free atom, up to eight within 2 eV were run in every method. A d-block atom was also run from every high-spin filling of its s and d orbitals, and of their hybrids. Under about 100 eV, Hartree–Fock then made a like search of its own for the pair, and gives the lower of its two results. MP2 and CCSD(T) weren't run on that search's states.", "correlated_methods": "CCSD(T) is unrestricted MP2 in the triple-zeta basis, plus the difference between CCSD(T) and MP2 in the double-zeta one, without its highest empty orbitals. For the pair it's the lowest over the configurations that are lowest in r²SCAN, ωB97M-V or MP2. A run with an amplitude over 0.6 has broken down, and isn't counted, for the pair or for an atom. CCSD(T) also needs the same Hartree–Fock determinant in both bases. So under 100 eV it isn't given where a jump in the difference between their MP2 correlation energies suggests otherwise, as at about 0.2% of points. MP2 and CCSD(T) correlate the outer 34 of the 44 electrons, and are given only at distances where a gap still lies between those and the rest. In MP2 tests of four heavy pairs that freeze shallow shells, that raised the repulsion by up to 4% at 20 to 110 eV, and by up to 16% at a few eV.", "formulas": "ZBL, Kr–C and Molière aren't calculations of this pair. They're the general screened Coulomb formulas that simulators of sputtering and implantation use, with the last two on Firsov's screening length, as in SDTrimSP's manual (Mutzke et al., report IPP 2019-02).", "numerical_checks": "A sample of 89 pairs was searched again, about twice as widely. Atoms with open d shells are the hardest to search, and there is one such atom in 39 of those pairs, and two in 14. Of the sample's 1845 distances, the second search was over 0.05 eV lower at 5 (at worst by 0.08 eV, for Mg–La at 2.2 Å, or 4% of its energy of 2.11 eV), and the first at 4 (at worst by 0.12 eV, for Br–Zr at 2 Å, or 7.1% of its energy of -1.67 eV). At 24 test geometries of 12 pairs, a much finer grid, exact integrals on the same density, and dropping fewer nearly dependent functions each moved r²SCAN's repulsion by at most 0.004 eV, and at most 0.7%.", "lab_check": "This sort of pair hasn't been checked against measurements, which we have only for pairs of noble gases. Pairs of noble gases missed our check against 26 curves of 14 pairs, which were fitted to the scattering of fast beams between 1954 and 1974, and mostly come from one review (Leonas, Sov. Phys. Usp. 15, 266 (1973)). At the middles of those curves, from 0.4 to 78 eV, r²SCAN's closest approach is off by a mean 5.4% (the mark was 5%, the signed mean is +3.7% and the worst 13%), CCSD(T)'s by 5.4% and the ZBL formula's by 9.7%. In its changes between pairs, of a mean 0.61 Å, r²SCAN is off by 21% (the mark was a third), with the right sign in 219 of the 222 over 0.1 Å.", "free_atoms_in_r²SCAN": {"C": {"spin": 2, "highest_filled_level_eV": -6.57}, "Sr": {"spin": 0, "highest_filled_level_eV": -3.58}}, "energies_eV": [{"distance_Å": 0.125, "r²SCAN": 10662.5, "LDA": 10654.3, "PBE0": 10661.2, "ωB97M-V": 10663.8, "Hartree–Fock": 10668.6, "MP2": 10663.3, "CCSD(T)": 10663.9, "ZBL": 10795.1, "Kr–C": 10791.9, "Molière": 10332.5}, {"distance_Å": 0.15, "r²SCAN": 7688.4, "LDA": 7681.0, "PBE0": 7687.3, "ωB97M-V": 7689.5, "Hartree–Fock": 7693.8, "MP2": 7688.6, "CCSD(T)": 7689.2, "ZBL": 7835.5, "Kr–C": 7834.0, "Molière": 7512.8}, {"distance_Å": 0.2, "r²SCAN": 4458.2, "LDA": 4451.0, "PBE0": 4457.3, "ωB97M-V": 4459.3, "Hartree–Fock": 4463.8, "MP2": 4458.3, "CCSD(T)": 4459.0, "ZBL": 4535.7, "Kr–C": 4562.0, "Molière": 4403.3}, {"distance_Å": 0.25, "r²SCAN": 2886.8, "LDA": 2879.2, "PBE0": 2886.5, "ωB97M-V": 2888.6, "Hartree–Fock": 2895.3, "MP2": 2888.7, "CCSD(T)": 2889.6, "ZBL": 2849.6, "Kr–C": 2896.4, "Molière": 2835.6}, {"distance_Å": 0.3, "r²SCAN": 1959.9, "LDA": 1953.3, "PBE0": 1959.9, "ωB97M-V": 1961.8, "Hartree–Fock": 1968.8, "MP2": 1962.4, "CCSD(T)": 1963.2, "ZBL": 1891.2, "Kr–C": 1944.7, "Molière": 1947.0}, {"distance_Å": 0.35, "r²SCAN": 1350.1, "LDA": 1344.9, "PBE0": 1350.0, "ωB97M-V": 1351.5, "Hartree–Fock": 1356.6, "MP2": 1351.5, "CCSD(T)": 1352.2, "ZBL": 1306.9, "Kr–C": 1358.1, "Molière": 1399.5}, {"distance_Å": 0.4, "r²SCAN": 953.4, "LDA": 948.8, "PBE0": 953.4, "ωB97M-V": 954.6, "Hartree–Fock": 958.9, "MP2": 954.4, "CCSD(T)": 955.0, "ZBL": 932.1, "Kr–C": 976.9, "Molière": 1040.1}, {"distance_Å": 0.45, "r²SCAN": 691.0, "LDA": 686.8, "PBE0": 691.0, "ωB97M-V": 692.0, "Hartree–Fock": 696.5, "MP2": 691.8, "CCSD(T)": 692.3, "ZBL": 681.9, "Kr–C": 719.2, "Molière": 792.4}, {"distance_Å": 0.5, "r²SCAN": 513.5, "LDA": 509.6, "PBE0": 513.6, "ωB97M-V": 514.6, "Hartree–Fock": 519.0, "MP2": 514.2, "CCSD(T)": 514.9, "ZBL": 509.5, "Kr–C": 539.7, "Molière": 615.2}, {"distance_Å": 0.6, "r²SCAN": 301.6, "LDA": 298.3, "PBE0": 301.7, "ωB97M-V": 302.6, "Hartree–Fock": 306.7, "MP2": 302.4, "CCSD(T)": 303.1, "ZBL": 299.1, "Kr–C": 318.3, "Molière": 385.8}, {"distance_Å": 0.7, "r²SCAN": 184.6, "LDA": 181.7, "PBE0": 184.7, "ωB97M-V": 185.5, "Hartree–Fock": 189.4, "MP2": 185.4, "CCSD(T)": 186.1, "ZBL": 184.8, "Kr–C": 197.1, "Molière": 251.0}, {"distance_Å": 0.8, "r²SCAN": 112.7, "LDA": 110.3, "PBE0": 112.8, "ωB97M-V": 113.4, "Hartree–Fock": 117.1, "MP2": 113.5, "CCSD(T)": 114.1, "ZBL": 118.7, "Kr–C": 126.8, "Molière": 167.3}, {"distance_Å": 0.9, "r²SCAN": 67.93, "LDA": 65.83, "PBE0": 67.94, "ωB97M-V": 68.53, "Hartree–Fock": 71.88, "MP2": 68.66, "CCSD(T)": 69.25, "ZBL": 78.48, "Kr–C": 83.98, "Molière": 113.5}, {"distance_Å": 1.0, "r²SCAN": 40.64, "LDA": 38.87, "PBE0": 40.67, "ωB97M-V": 41.19, "Hartree–Fock": 44.34, "MP2": 41.39, "CCSD(T)": 41.93, "ZBL": 53.14, "Kr–C": 56.95, "Molière": 77.98}, {"distance_Å": 1.1, "r²SCAN": 24.31, "LDA": 22.8, "PBE0": 24.37, "ωB97M-V": 24.85, "Hartree–Fock": 27.89, "MP2": 25.06, "CCSD(T)": 25.58, "ZBL": 36.69, "Kr–C": 39.34, "Molière": 54.15}, {"distance_Å": 1.2, "r²SCAN": 14.58, "LDA": 13.28, "PBE0": 14.68, "ωB97M-V": 15.15, "Hartree–Fock": 18.14, "MP2": 15.32, "CCSD(T)": 15.84, "ZBL": 25.77, "Kr–C": 27.59, "Molière": 37.92}, {"distance_Å": 1.3, "r²SCAN": 8.682, "LDA": 7.552, "PBE0": 8.841, "ωB97M-V": 9.322, "Hartree–Fock": 12.3, "MP2": 9.433, "CCSD(T)": 9.958, "ZBL": 18.36, "Kr–C": 19.58, "Molière": 26.75}, {"distance_Å": 1.4, "r²SCAN": 5.019, "LDA": 3.996, "PBE0": 5.217, "ωB97M-V": 5.7, "Hartree–Fock": 8.678, "MP2": 5.755, "CCSD(T)": 6.273, "ZBL": 13.27, "Kr–C": 14.02, "Molière": 18.98}, {"distance_Å": 1.5, "r²SCAN": 2.691, "LDA": 1.74, "PBE0": 2.902, "ωB97M-V": 3.36, "Hartree–Fock": 6.291, "MP2": 3.401, "CCSD(T)": 3.876, "ZBL": 9.703, "Kr–C": 10.13, "Molière": 13.53}, {"distance_Å": 1.6, "r²SCAN": 1.201, "LDA": 0.305, "PBE0": 1.407, "ωB97M-V": 1.818, "Hartree–Fock": 4.648, "MP2": 1.886, "CCSD(T)": 2.289, "ZBL": 7.179, "Kr–C": 7.358, "Molière": 9.694}, {"distance_Å": 1.8, "r²SCAN": -0.604, "LDA": -1.135, "PBE0": -0.284, "ωB97M-V": 0.2, "Hartree–Fock": 1.483, "MP2": 0.362, "CCSD(T)": 0.606, "ZBL": 4.054, "Kr–C": 3.946, "Molière": 5.031}, {"distance_Å": 2.0, "r²SCAN": -1.756, "LDA": -2.055, "PBE0": -1.478, "ωB97M-V": -0.974, "Hartree–Fock": -0.673, "MP2": -1.062, "CCSD(T)": -0.866, "ZBL": 2.375, "Kr–C": 2.149, "Molière": 2.643}], "closest_approach": {"about": "The turning point of a head-on collision with that energy in the centre-of-mass frame, by interpolating each method's energies.", "values": [{"energy_eV": 1, "distance_Å": {"r²SCAN": 1.617, "LDA": 1.545, "PBE0": 1.638, "ωB97M-V": 1.688, "Hartree–Fock": 1.835, "MP2": 1.708, "CCSD(T)": 1.749, "ZBL": 2.351, "Kr–C": 2.257, "Molière": 2.308}, "formulas'_errors_in_%_of_r²SCAN's_distance": {"ZBL": 45.4, "Kr–C": 39.6, "Molière": 42.7}, "of_the_methods_but_Hartree–Fock": {"spread_in_%_of_r²SCAN's_distance": 12.6, "against_ZBL": "all stop the atoms closer together"}}, {"energy_eV": 3, "distance_Å": {"r²SCAN": 1.484, "LDA": 1.439, "PBE0": 1.495, "ωB97M-V": 1.52, "Hartree–Fock": 1.699, "MP2": 1.522, "CCSD(T)": 1.55, "ZBL": 1.911, "Kr–C": 1.89, "Molière": 1.96}, "formulas'_errors_in_%_of_r²SCAN's_distance": {"ZBL": 28.8, "Kr–C": 27.4, "Molière": 32.1}, "of_the_methods_but_Hartree–Fock": {"spread_in_%_of_r²SCAN's_distance": 7.5, "against_ZBL": "all stop the atoms closer together"}}, {"energy_eV": 10, "distance_Å": {"r²SCAN": 1.273, "LDA": 1.251, "PBE0": 1.276, "ωB97M-V": 1.286, "Hartree–Fock": 1.358, "MP2": 1.288, "CCSD(T)": 1.299, "ZBL": 1.49, "Kr–C": 1.504, "Molière": 1.591}, "formulas'_errors_in_%_of_r²SCAN's_distance": {"ZBL": 17.1, "Kr–C": 18.1, "Molière": 24.9}, "of_the_methods_but_Hartree–Fock": {"spread_in_%_of_r²SCAN's_distance": 3.8, "against_ZBL": "all stop the atoms closer together"}}, {"energy_eV": 30, "distance_Å": {"r²SCAN": 1.059, "LDA": 1.049, "PBE0": 1.059, "ωB97M-V": 1.063, "Hartree–Fock": 1.084, "MP2": 1.064, "CCSD(T)": 1.067, "ZBL": 1.156, "Kr–C": 1.176, "Molière": 1.267}, "formulas'_errors_in_%_of_r²SCAN's_distance": {"ZBL": 9.2, "Kr–C": 11.1, "Molière": 19.6}, "of_the_methods_but_Hartree–Fock": {"spread_in_%_of_r²SCAN's_distance": 1.8, "against_ZBL": "all stop the atoms closer together"}}, {"energy_eV": 100, "distance_Å": {"r²SCAN": 0.824, "LDA": 0.819, "PBE0": 0.824, "ωB97M-V": 0.825, "Hartree–Fock": 0.832, "MP2": 0.825, "CCSD(T)": 0.827, "ZBL": 0.841, "Kr–C": 0.857, "Molière": 0.933}, "formulas'_errors_in_%_of_r²SCAN's_distance": {"ZBL": 2.0, "Kr–C": 4.0, "Molière": 13.3}, "of_the_methods_but_Hartree–Fock": {"spread_in_%_of_r²SCAN's_distance": 0.9, "against_ZBL": "all stop the atoms closer together"}}, {"energy_eV": 300, "distance_Å": {"r²SCAN": 0.601, "LDA": 0.599, "PBE0": 0.601, "ωB97M-V": 0.602, "Hartree–Fock": 0.604, "MP2": 0.602, "CCSD(T)": 0.602, "ZBL": 0.599, "Kr–C": 0.612, "Molière": 0.658}, "formulas'_errors_in_%_of_r²SCAN's_distance": {"ZBL": -0.3, "Kr–C": 1.8, "Molière": 9.4}, "of_the_methods_but_Hartree–Fock": {"spread_in_%_of_r²SCAN's_distance": 0.5, "against_ZBL": "they disagree on the sign"}}, {"energy_eV": 1000, "distance_Å": {"r²SCAN": 0.3929, "LDA": 0.3922, "PBE0": 0.3929, "ωB97M-V": 0.3931, "Hartree–Fock": 0.3937, "MP2": 0.3931, "CCSD(T)": 0.3931, "ZBL": 0.3893, "Kr–C": 0.3963, "Molière": 0.407}, "formulas'_errors_in_%_of_r²SCAN's_distance": {"ZBL": -0.9, "Kr–C": 0.9, "Molière": 3.6}, "of_the_methods_but_Hartree–Fock": {"spread_in_%_of_r²SCAN's_distance": 0.2, "against_ZBL": "all stop the atoms farther apart"}}, {"energy_eV": 3000, "distance_Å": {"r²SCAN": 0.2453, "LDA": 0.245, "PBE0": 0.2453, "ωB97M-V": 0.2454, "Hartree–Fock": 0.2456, "MP2": 0.2454, "CCSD(T)": 0.2454, "ZBL": 0.2441, "Kr–C": 0.2459, "Molière": 0.2431}, "formulas'_errors_in_%_of_r²SCAN's_distance": {"ZBL": -0.5, "Kr–C": 0.2, "Molière": -0.9}, "of_the_methods_but_Hartree–Fock": {"spread_in_%_of_r²SCAN's_distance": 0.2, "against_ZBL": "all stop the atoms farther apart"}}]}, "momentum_transfer_cross_section": {"about": "The classical scattering integral of 1 − cos θ over the impact area, at that energy in the centre-of-mass frame, by our own quadrature. A calculated curve counts only where it's positive, so the pair's attraction is left out. The nuclear stopping is the energy that the moving atom loses to one at rest, integrated over the impact area, and so is that area times half its loss in a head-on collision. It's for the elements' mean masses, and leaves out electronic stopping.", "values": [{"energy_eV": 100, "area_Å²": {"r²SCAN": 2.52, "LDA": 2.49, "PBE0": 2.52, "ωB97M-V": 2.52, "Hartree–Fock": 2.57, "MP2": 2.53, "CCSD(T)": 2.53, "ZBL": 2.73, "Kr–C": 2.84, "Molière": 3.35}, "formulas'_errors_in_%_of_r²SCAN's_area": {"ZBL": 8.2, "Kr–C": 12.6, "Molière": 33.0}, "nuclear_stopping": {"C on Sr": {"energy_in_the_laboratory_eV": 114, "eV_Å²": {"r²SCAN": 60.7, "ZBL": 65.8}}, "Sr on C": {"energy_in_the_laboratory_eV": 829, "eV_Å²": {"r²SCAN": 443.0, "ZBL": 480.0}}}}, {"energy_eV": 300, "area_Å²": {"r²SCAN": 1.45, "LDA": 1.44, "PBE0": 1.45, "ωB97M-V": 1.45, "Hartree–Fock": 1.46, "MP2": 1.45, "CCSD(T)": 1.45, "ZBL": 1.44, "Kr–C": 1.51, "Molière": 1.77}, "formulas'_errors_in_%_of_r²SCAN's_area": {"ZBL": -0.2, "Kr–C": 3.9, "Molière": 22.4}, "nuclear_stopping": {"C on Sr": {"energy_in_the_laboratory_eV": 341, "eV_Å²": {"r²SCAN": 105.0, "ZBL": 105.0}}, "Sr on C": {"energy_in_the_laboratory_eV": 2488, "eV_Å²": {"r²SCAN": 764.0, "ZBL": 762.0}}}}, {"energy_eV": 1000, "area_Å²": {"r²SCAN": 0.655, "LDA": 0.652, "PBE0": 0.655, "ωB97M-V": 0.655, "Hartree–Fock": 0.658, "MP2": 0.655, "CCSD(T)": 0.655, "ZBL": 0.644, "Kr–C": 0.671, "Molière": 0.741}, "formulas'_errors_in_%_of_r²SCAN's_area": {"ZBL": -1.6, "Kr–C": 2.5, "Molière": 13.3}, "nuclear_stopping": {"C on Sr": {"energy_in_the_laboratory_eV": 1137, "eV_Å²": {"r²SCAN": 158.0, "ZBL": 155.0}}, "Sr on C": {"energy_in_the_laboratory_eV": 8295, "eV_Å²": {"r²SCAN": 1150.0, "ZBL": 1130.0}}}}, {"energy_eV": 3000, "area_Å²": {"r²SCAN": 0.28, "LDA": 0.279, "PBE0": 0.28, "ωB97M-V": 0.28, "Hartree–Fock": 0.281, "MP2": 0.28, "CCSD(T)": 0.28, "ZBL": 0.273, "Kr–C": 0.28, "Molière": 0.285}, "formulas'_errors_in_%_of_r²SCAN's_area": {"ZBL": -2.6, "Kr–C": 0.0, "Molière": 1.8}, "nuclear_stopping": {"C on Sr": {"energy_in_the_laboratory_eV": 3411, "eV_Å²": {"r²SCAN": 202.0, "ZBL": 197.0}}, "Sr on C": {"energy_in_the_laboratory_eV": 24885, "eV_Å²": {"r²SCAN": 1480.0, "ZBL": 1440.0}}}}]}, "electronic_states": {"about": "In r²SCAN. The screening is the energy as a share of the bare nuclei's repulsion. The spin is the excess of electrons with one spin over those with the other, or 2S. Where S² is well over S(S + 1), the determinant mixes several spin states, and its spin needn't be the true ground state's. Other methods' spins are given where their lowest configuration's differs. A dipole is positive if the second atom's end is. The next configuration's energy is over the lowest's, and is given only where one that was run lies within 1 eV. It has to differ in its numbers of σ, π, δ or φ electrons, or of doubly filled orbitals.", "values": [{"distance_Å": 0.125, "screening": 0.406, "electrons": "19 σ, 20 π, 5 δ", "spin": 2, "S²": 2.0, "highest_filled_level_eV": -4.11, "dipole_D": 0.37, "next_configuration_eV": 0.82, "starts_tried": 18}, {"distance_Å": 0.15, "screening": 0.351, "electrons": "19 σ, 20 π, 5 δ", "spin": 2, "S²": 2.0, "highest_filled_level_eV": -4.09, "dipole_D": 0.24, "next_configuration_eV": 0.7, "starts_tried": 20}, {"distance_Å": 0.2, "screening": 0.272, "electrons": "19 σ, 20 π, 5 δ", "spin": 2, "S²": 2.0, "highest_filled_level_eV": -4.07, "dipole_D": 0.16, "next_configuration_eV": 0.45, "starts_tried": 22}, {"distance_Å": 0.25, "screening": 0.22, "electrons": "19 σ, 20 π, 5 δ", "spin": 2, "S²": 2.0, "highest_filled_level_eV": -4.0, "dipole_D": 0.25, "next_configuration_eV": 0.69, "starts_tried": 20}, {"distance_Å": 0.3, "screening": 0.179, "electrons": "20 σ, 20 π, 4 δ", "spin": 2, "S²": 2.0, "highest_filled_level_eV": -3.79, "dipole_D": -0.39, "next_configuration_eV": 0.21, "starts_tried": 19}, {"distance_Å": 0.35, "screening": 0.144, "electrons": "20 σ, 20 π, 4 δ", "spin": 2, "S²": 2.0, "highest_filled_level_eV": -3.84, "dipole_D": -0.35, "next_configuration_eV": 0.87, "starts_tried": 18}, {"distance_Å": 0.4, "screening": 0.116, "electrons": "20 σ, 20 π, 4 δ", "spin": 0, "S²": 0.68, "highest_filled_level_eV": -3.63, "dipole_D": 0.04, "spin_in_other_methods": {"Hartree–Fock": 2}, "next_configuration_eV": 0.06, "starts_tried": 13}, {"distance_Å": 0.45, "screening": 0.0947, "electrons": "20 σ, 20 π, 4 δ", "spin": 0, "S²": 0.0, "highest_filled_level_eV": -3.44, "dipole_D": -0.03, "spin_in_other_methods": {"Hartree–Fock": 2}, "next_configuration_eV": 0.6, "starts_tried": 12}, {"distance_Å": 0.5, "screening": 0.0782, "electrons": "20 σ, 20 π, 4 δ", "spin": 0, "S²": 0.0, "highest_filled_level_eV": -3.57, "dipole_D": -0.03, "starts_tried": 12}, {"distance_Å": 0.6, "screening": 0.0551, "electrons": "20 σ, 20 π, 4 δ", "spin": 0, "S²": 0.0, "highest_filled_level_eV": -4.49, "dipole_D": 0.21, "starts_tried": 5}, {"distance_Å": 0.7, "screening": 0.0394, "electrons": "20 σ, 20 π, 4 δ", "spin": 0, "S²": 0.0, "highest_filled_level_eV": -5.51, "dipole_D": 0.96, "starts_tried": 5}, {"distance_Å": 0.8, "screening": 0.0275, "electrons": "20 σ, 20 π, 4 δ", "spin": 0, "S²": 0.0, "highest_filled_level_eV": -5.23, "dipole_D": 1.96, "starts_tried": 5}, {"distance_Å": 0.9, "screening": 0.0186, "electrons": "20 σ, 20 π, 4 δ", "spin": 0, "S²": 0.0, "highest_filled_level_eV": -5.11, "dipole_D": 3.05, "starts_tried": 5}, {"distance_Å": 1.0, "screening": 0.0124, "electrons": "20 σ, 20 π, 4 δ", "spin": 0, "S²": 0.0, "highest_filled_level_eV": -5.02, "dipole_D": 4.11, "starts_tried": 5}, {"distance_Å": 1.1, "screening": 0.00815, "electrons": "20 σ, 20 π, 4 δ", "spin": 0, "S²": 0.0, "highest_filled_level_eV": -4.86, "dipole_D": 5.03, "starts_tried": 6}, {"distance_Å": 1.2, "screening": 0.00533, "electrons": "20 σ, 20 π, 4 δ", "spin": 0, "S²": 0.0, "highest_filled_level_eV": -4.6, "dipole_D": 5.68, "starts_tried": 7}, {"distance_Å": 1.3, "screening": 0.00344, "electrons": "20 σ, 20 π, 4 δ", "spin": 0, "S²": 0.0, "highest_filled_level_eV": -4.25, "dipole_D": 6.07, "starts_tried": 7}, {"distance_Å": 1.4, "screening": 0.00214, "electrons": "20 σ, 20 π, 4 δ", "spin": 0, "S²": 0.0, "highest_filled_level_eV": -3.89, "dipole_D": 6.37, "starts_tried": 7}, {"distance_Å": 1.5, "screening": 0.00123, "electrons": "20 σ, 20 π, 4 δ", "spin": 0, "S²": 0.0, "highest_filled_level_eV": -3.57, "dipole_D": 6.72, "starts_tried": 10}, {"distance_Å": 1.6, "screening": 0.000585, "electrons": "20 σ, 20 π, 4 δ", "spin": 0, "S²": 0.0, "highest_filled_level_eV": -3.3, "dipole_D": 7.17, "next_configuration_eV": 0.56, "starts_tried": 11}, {"distance_Å": 1.8, "screening": -0.000331, "electrons": "21 σ, 19 π, 4 δ", "spin": 2, "S²": 2.01, "highest_filled_level_eV": -2.96, "dipole_D": 6.17, "spin_in_other_methods": {"ωB97M-V": 0, "Hartree–Fock": 4, "MP2": 0, "CCSD(T)": 0}, "next_configuration_eV": 0.33, "starts_tried": 17}, {"distance_Å": 2.0, "screening": -0.00107, "electrons": "22 σ, 18 π, 4 δ", "spin": 4, "S²": 6.0, "highest_filled_level_eV": -3.2, "dipole_D": 2.32, "spin_in_other_methods": {"LDA": 2}, "next_configuration_eV": 0.16, "starts_tried": 18}]}, "convergence_with_the_basis": [{"distance_Å": 0.25, "r²SCAN_eV": {"double_zeta": 2900.0, "triple_zeta": 2886.8, "quadruple_zeta": 2885.9}, "triple_over_quadruple_in_%": 0.0}, {"distance_Å": 0.6, "r²SCAN_eV": {"double_zeta": 303.7, "triple_zeta": 301.6, "quadruple_zeta": 301.3}, "triple_over_quadruple_in_%": 0.1}, {"distance_Å": 1.1, "r²SCAN_eV": {"double_zeta": 25.1, "triple_zeta": 24.31, "quadruple_zeta": 24.22}, "triple_over_quadruple_in_%": 0.4}, {"distance_Å": 1.5, "r²SCAN_eV": {"double_zeta": 2.86, "triple_zeta": 2.691, "quadruple_zeta": 2.661}, "triple_over_quadruple_in_%": 1.1}], "against_VASP": {"about": "How close VASP's PAW files can come. These are other runs than those above: r²SCAN without spin and with Fermi smearing of 0.3 eV, for the pair and its atoms, so that both codes treat spin and occupations alike. The values are free energies. VASP had its PBE-made files, a cubic box of 11 Å and the stated cutoff. Its error is against PySCF with all electrons, and includes those of its frozen cores, its overlapping spheres, its cutoff and its box, and that of PySCF's basis. The box's reached 3.5% in tests with Cs, at 3 eV. VASP's error is given as a percentage only where the all-electron repulsion is over 3 eV. A null is a run that didn't converge or finish, as VASP's may not where its spheres overlap far.", "values": [{"distance_Å": 0.7, "all_electrons_eV": 183.6, "VASP_eV": {"C and Sr_sv at 400 eV": 160.4, "C_h_GW and Sr_sv_GW at 900 eV": 181.7}, "error_in_%": {"C and Sr_sv at 400 eV": -12.6, "C_h_GW and Sr_sv_GW at 900 eV": -1.0}}, {"distance_Å": 0.8, "all_electrons_eV": 111.7, "VASP_eV": {"C and Sr_sv at 400 eV": 104.7, "C_h_GW and Sr_sv_GW at 900 eV": 113.9}, "error_in_%": {"C and Sr_sv at 400 eV": -6.3, "C_h_GW and Sr_sv_GW at 900 eV": 2.0}}, {"distance_Å": 0.9, "all_electrons_eV": 66.91, "VASP_eV": {"C and Sr_sv at 400 eV": 68.38, "C_h_GW and Sr_sv_GW at 900 eV": 69.07}, "error_in_%": {"C and Sr_sv at 400 eV": 2.2, "C_h_GW and Sr_sv_GW at 900 eV": 3.2}}, {"distance_Å": 1.0, "all_electrons_eV": 39.62, "VASP_eV": {"C and Sr_sv at 400 eV": 43.31, "C_h_GW and Sr_sv_GW at 900 eV": 41.03}, "error_in_%": {"C and Sr_sv at 400 eV": 9.3, "C_h_GW and Sr_sv_GW at 900 eV": 3.6}}, {"distance_Å": 1.1, "all_electrons_eV": 23.29, "VASP_eV": {"C and Sr_sv at 400 eV": 26.49, "C_h_GW and Sr_sv_GW at 900 eV": 24.05}, "error_in_%": {"C and Sr_sv at 400 eV": 13.7, "C_h_GW and Sr_sv_GW at 900 eV": 3.2}}, {"distance_Å": 1.2, "all_electrons_eV": 13.55, "VASP_eV": {"C and Sr_sv at 400 eV": 15.7, "C_h_GW and Sr_sv_GW at 900 eV": 13.91}, "error_in_%": {"C and Sr_sv at 400 eV": 15.8, "C_h_GW and Sr_sv_GW at 900 eV": 2.6}}, {"distance_Å": 1.3, "all_electrons_eV": 7.655, "VASP_eV": {"C and Sr_sv at 400 eV": 8.949, "C_h_GW and Sr_sv_GW at 900 eV": 7.811}, "error_in_%": {"C and Sr_sv at 400 eV": 16.9, "C_h_GW and Sr_sv_GW at 900 eV": 2.0}}, {"distance_Å": 1.4, "all_electrons_eV": 3.976, "VASP_eV": {"C and Sr_sv at 400 eV": 4.733, "C_h_GW and Sr_sv_GW at 900 eV": 4.05}, "error_in_%": {"C and Sr_sv at 400 eV": 19.0, "C_h_GW and Sr_sv_GW at 900 eV": 1.9}}, {"distance_Å": 1.5, "all_electrons_eV": 1.617, "VASP_eV": {"C and Sr_sv at 400 eV": 2.067, "C_h_GW and Sr_sv_GW at 900 eV": 1.654}}, {"distance_Å": 1.6, "all_electrons_eV": 0.07, "VASP_eV": {"C and Sr_sv at 400 eV": 0.352, "C_h_GW and Sr_sv_GW at 900 eV": 0.094}}, {"distance_Å": 1.8, "all_electrons_eV": -1.654, "VASP_eV": {"C and Sr_sv at 400 eV": -1.519, "C_h_GW and Sr_sv_GW at 900 eV": -1.624}}]}, "run_times": ["a free atom's levels in PySCF, in r²SCAN and then Hartree–Fock, to choose its frozen core, 2 runs (1 atoms): 2 to 3 s each on 16 vCPUs (AMD EPYC).", "all-electron runs of a free atom in PySCF: a search of its configurations in r²SCAN, and then LDA, PBE0, ωB97M-V, Hartree–Fock, MP2 and CCSD(T), 2 runs (1 atoms): 6 to 61 s each on 16 vCPUs (AMD EPYC).", "all-electron runs of the pair at each distance in PySCF: a search of its configurations in r²SCAN, and then LDA, PBE0, ωB97M-V, Hartree–Fock, MP2 and CCSD(T) (2 atoms): 2,480 s on 16 vCPUs (AMD EPYC).", "a search of the pair's configurations, in all-electron Hartree–Fock in PySCF (2 atoms): 253 s on 16 vCPUs (AMD EPYC).", "all-electron r²SCAN single points without spin in PySCF, of the pair and its atoms (2 atoms): 43 s on 16 vCPUs (AMD EPYC)."]}